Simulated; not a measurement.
{"formula": "La12In3Ga", "space_group": "P4/mmm", "property": "relaxed structure and formation energy", "method": {"name": "r²SCAN", "program": "dft", "known_error": "On alloys and other crystals with few anions or none in our tests, it missed measured formation enthalpies by 0.05 eV per atom and volumes by 1.5% on average. Its competing phases and elements may have used any of our builds. Put on one zero, their energies agreed within 0.13 meV per atom in nine of ten, but about one magnetic run in fifty ended in another state."}, "notes": ["A learned potential took the relaxation's first steps, and DFT finished it. No distortion of lower symmetry was looked for, except any that an order of spins or orbitals brings, so the crystal may be unstable against one.", "The hull is built from a list of measured and predicted phases of these elements, in the same method. Most of those were relaxed by a learned potential and then loosely by DFT, which in a few left the potential's cell as it was.", "The states at the Fermi level are averaged over about 0.1 eV.", "A label such as La1 counts that element's sites, in the structure's order.", "The formation energy is relative to double hcp La, tetragonal In and α-Ga.", "Our list of phases has no other structure of this formula, so none was compared."], "caution": "Some of these results are doubtful; see the notes after them.", "structure": {"cell": {"a": 5.046, "c": 20.157}, "sites": [["La", "1a", 0, 0, 0], ["La", "1b", 0, 0, 0.5], ["La", "2g", 0, 0, 0.2547], ["La", "4i", 0, 0.5, 0.1269], ["La", "4i", 0, 0.5, 0.3805], ["In", "1c", 0.5, 0.5, 0], ["In", "2h", 0.5, 0.5, 0.2532], ["Ga", "1d", 0.5, 0.5, 0.5]], "relaxed_in": "r²SCAN", "before_relaxation": {"source": "a calculated one from the Alexandria database", "space_group": "P4/mmm", "cell": {"a": 5.043, "c": 20.1}, "sites": [["La", "1a", 0, 0, 0], ["La", "1b", 0, 0, 0.5], ["La", "2g", 0, 0, 0.2542], ["La", "4i", 0, 0.5, 0.1266], ["La", "4i", 0, 0.5, 0.3804], ["In", "1c", 0.5, 0.5, 0], ["In", "2h", 0.5, 0.5, 0.2531], ["Ga", "1d", 0.5, 0.5, 0.5]]}}, "values": {"formation_energy_eV_per_atom": -0.365, "energy_above_hull_meV_per_atom": 24, "cohesive_energy_eV_per_atom": 3.94, "band_gap_eV": 0.0, "states_at_fermi_level_per_eV_per_atom": 1.31, "unenhanced_sommerfeld_coefficient_mJ_per_K2_per_mol_of_atoms": 3.09, "density_g_per_cm3": 6.73, "volume_Å3_per_atom": 32.07, "magnetic_order": "ferromagnetic", "kind_of_order_is_decided_in_this_method": false, "net_moment_μB_per_formula_unit": 2.73, "dimensions_of_bonding": 3, "is_polar": false, "nearest_neighbours_Å": {"La–Ga": 3.49, "La–La": 3.49, "La–In": 3.57}, "neighbours": {"La1, La3 and La4": "4 In at 3.57 to 3.59 Å and 8 La at 3.57 to 3.61 Å [cuboctahedron]", "La2": "8 La at 3.49 Å and 4 Ga at 3.57 Å [cuboctahedron]", "La5": "8 La (2 at 3.49, 4 at 3.57 and 2 at 3.58 Å), 2 Ga at 3.49 Å and 2 In at 3.60 Å [cuboctahedron]", "In1 and In2": "12 La at 3.57 to 3.60 Å [cuboctahedron]", "Ga": "12 La (8 at 3.49 and 4 at 3.57 Å) [cuboctahedron]"}, "lowest_mixture_of_other_formulas": [{"formula": "La3In", "space_group": "P6_3/mmc", "share_of_atoms": 0.75, "formation_energy_eV_per_atom": -0.392, "structure_is_by_analogy": true}, {"formula": "La3Ga", "space_group": "P2_1/c", "share_of_atoms": 0.25, "formation_energy_eV_per_atom": -0.38, "structure_is_from": "our own calculations"}], "energy_above_that_mixture_meV_per_atom": 24}, "notes_on_the_results": {"notes": ["The La₃In in the mixture lies 6 meV per atom below a measured form, which is in space group Pm-3m (COD 1538828).", "The magnetic order is undecided, since the lowest states are too close to rank with confidence. DFT often gives a metal weak moments that the real one lacks, so this one's may not be real."]}, "run_times": {"relaxation_and_ground_state": ["The learned potential PET-MAD, first guess at the structure, which DFT may not use (16 atoms): 11 s on 4 vCPUs (Intel Xeon).", "r²SCAN single point, 9 runs (16 atoms): from 28 s (64 k-points, light settings) to 91 s (64 k-points, spin-polarised, light settings) on 4 vCPUs, summing to 9.2 min.", "r²SCAN single point, 9 runs: from 23 s (16 atoms, 484 k-points) to 97 s (16 atoms, 64 k-points, spin-polarised, light settings) on 16 vCPUs, summing to 7.5 min.", "r²SCAN relaxation, 2 runs (16 atoms, 72 k-points, spin-polarised, 5 steps): 46 to 62 s each on 16 vCPUs.", "r²SCAN single point with band energies (16 atoms, 484 k-points, bands at 62 k-points, spin-polarised): 1.9 min on 16 vCPUs (AMD EPYC).", "Together these used 3.6 vCPU-hours."]}}